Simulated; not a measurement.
{"formula": "Cs2PbCl6", "space_group": "Fm-3m", "property": "electronic permittivity and Born charges", "method": {"name": "HSE06 perturbation theory, with the ions held, on the structure from r²SCAN+rVV10", "program": "dft", "known_error": "In our tests of HSE06 on 19 crystals without moments, the electronic permittivity was typically 2% from the measured one, and at worst 35% too low."}, "notes": ["The indices and the reflectance, at normal incidence, hold well below the gap and above the vibrations, and the polarisability is by Clausius and Mossotti's relation.", "Tensors have x along a and y in the plane of a and b, and a Born tensor is that of the atom at its site's listed position, with a row for each direction of the field.", "The structure's stability wasn't tested in HSE06.", "The values leave out spin–orbit coupling.", "The remaining notes are on the crystal's structure and ground state.", "The gap of a halide in r²SCAN+rVV10 is typically 25 to 35% too narrow, by our tests."], "values": {"electronic_permittivity": 3.07, "refractive_index": 1.75, "principal_refractive_indices": [1.751, 1.751, 1.751], "birefringence": 0.0, "reflectance_below_the_gap": 0.075, "electronic_polarisability_Å3_per_formula_unit": 27.1, "electronic_permittivity_tensor": [[3.07, 0, 0], [0, 3.07, 0], [0, 0, 3.07]], "born_charges_e": [{"site": "Cs", "mean": 1.32}, {"site": "Pb", "mean": 3.52}, {"site": "Cl", "mean": -1.03, "tensor": [[-1.48, 0, 0], [0, -0.8, 0], [0, 0, -0.8]]}]}, "structure": {"cell": {"a": 10.363}, "sites": [["Cs", "8c", 0.25, 0.25, 0.25], ["Pb", "4a", 0, 0, 0], ["Cl", "24e", 0.2454, 0, 0]], "relaxed_in": "r²SCAN+rVV10", "starting_structure": "a measured one from the Crystallography Open Database"}, "ground_state": {"method": "r²SCAN+rVV10", "program": "dft", "energy_above_hull_meV_per_atom": 0, "magnetic_order": "none"}, "run_times": {"this_property": ["HSE06 single point (9 atoms, 16 k-points): 8 s on 16 vCPUs (AMD EPYC).", "HSE06 DFPT permittivity and Born charges with their ground state (9 atoms, 16 k-points, 32-point k-mesh for the field's response in a reduced basis, 384-point k-mesh for the sum of the electric susceptibility, 2×2×2 k-mesh for the exact exchange in that response): 8.9 min on 16 vCPUs (AMD EPYC).", "Together these used 2.4 vCPU-hours."]}}